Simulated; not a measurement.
{"formula": "Al2Si4O11", "space_group": "P-1", "property": "shifts of the vibrations at Γ with pressure", "method": {"name": "harmonic modes at Γ, from force constants by displacements in r²SCAN+rVV10, in cells with 2% less and more volume, with the shape and atoms relaxed", "program": "The DFT code, with our own scripts for the modes and their slopes", "known_error": "In our tests on 14 insulators without moments, half of 62 measured slopes, all under 10 cm⁻¹ per GPa, were met within 0.4, and nine in ten within 1.1."}, "notes": ["A Grüneisen parameter is −d ln ν/d ln V, and a slope is that times the frequency over the bulk modulus, both at zero pressure and 0 K.", "In our tests, two codes' Grüneisen parameters differed by up to 0.15 for lines above 170 cm⁻¹, and mostly by up to 0.4 for those from 90 to 150, and none under 90 was compared. For a line near 90 cm⁻¹ that pressure softens fast, they were −5.9 and −4.4.", "Polar modes are taken at their transverse frequencies.", "The cell's angles change too, so the axes' changes needn't add up to the volume's.", "The remaining notes are on the crystal's structure and ground state.", "The gap in r²SCAN+rVV10 is typically 20 to 30% too narrow, by our tests."], "structure": {"cell": {"a": 5.182, "b": 5.189, "c": 9.364, "alpha": 85.86, "beta": 79.27, "gamma": 61.36}, "sites": [["Al", "2i", 0.1879, 0.1873, -0.0002], ["Si", "2i", 0.2324, 0.5103, 0.7021], ["Si", "2i", 0.4129, 0.137, 0.2993], ["O", "1a", 0, 0, 0], ["O", "2i", 0.0613, 0.2812, 0.3687], ["O", "2i", 0.1163, 0.4895, 0.8749], ["O", "2i", 0.3998, 0.1813, 0.6319], ["O", "2i", 0.461, 0.6432, 0.6755], ["O", "2i", 0.449, 0.0757, 0.1259]], "relaxed_in": "r²SCAN+rVV10", "starting_structure": "a measured one from the Crystallography Open Database"}, "values": {"highest_mode_slope_cm-1_per_GPa": 0.2, "highest_mode_gruneisen_parameter": 0.01, "least_gruneisen_parameter_of_modes_from_50_cm-1": -4.8, "modes": [{"frequency_cm-1": 79, "symmetry": "Au", "allowed_in": "infrared", "gruneisen_parameter": -4.8, "slope_cm-1_per_GPa": -8.8, "kinetic_energy_and_motion": "O 96%"}, {"frequency_cm-1": 96, "symmetry": "Ag", "allowed_in": "Raman", "gruneisen_parameter": 1.8, "slope_cm-1_per_GPa": 4.1, "kinetic_energy_and_motion": "O 60%, Si 40%"}, {"frequency_cm-1": 100, "symmetry": "Ag", "allowed_in": "Raman", "gruneisen_parameter": 1.4, "slope_cm-1_per_GPa": 3.4, "kinetic_energy_and_motion": "O 55%, Si 45%"}, {"frequency_cm-1": 137, "symmetry": "Au", "allowed_in": "infrared", "gruneisen_parameter": 4.8, "slope_cm-1_per_GPa": 15.3, "kinetic_energy_and_motion": "O 97%"}, {"frequency_cm-1": 153, "symmetry": "Ag", "allowed_in": "Raman", "gruneisen_parameter": 4.4, "slope_cm-1_per_GPa": 15.5, "kinetic_energy_and_motion": "O 93%"}, {"frequency_cm-1": 170, "symmetry": "Au", "allowed_in": "infrared", "gruneisen_parameter": -0.27, "slope_cm-1_per_GPa": -1.1, "kinetic_energy_and_motion": "O 57%, Al 30%"}, {"frequency_cm-1": 195, "symmetry": "Ag", "allowed_in": "Raman", "gruneisen_parameter": 0.02, "slope_cm-1_per_GPa": 0.1, "kinetic_energy_and_motion": "O 91%"}, {"frequency_cm-1": 209, "symmetry": "Au", "allowed_in": "infrared", "gruneisen_parameter": -0.09, "slope_cm-1_per_GPa": -0.4, "kinetic_energy_and_motion": "O 69%, Al 22%"}, {"frequency_cm-1": 219, "symmetry": "Au", "allowed_in": "infrared", "gruneisen_parameter": -0.25, "slope_cm-1_per_GPa": -1.2, "kinetic_energy_and_motion": "O 79%"}, {"frequency_cm-1": 250, "symmetry": "Ag", "allowed_in": "Raman", "gruneisen_parameter": 1.23, "slope_cm-1_per_GPa": 7.1, "kinetic_energy_and_motion": "O 62%, Si 37%"}, {"frequency_cm-1": 293, "symmetry": "Ag", "allowed_in": "Raman", "gruneisen_parameter": 0.28, "slope_cm-1_per_GPa": 1.9, "kinetic_energy_and_motion": "O 76%"}, {"frequency_cm-1": 301, "symmetry": "Ag", "allowed_in": "Raman", "gruneisen_parameter": -0.07, "slope_cm-1_per_GPa": -0.5, "kinetic_energy_and_motion": "O 54%, Al 42%"}, {"frequency_cm-1": 306, "symmetry": "Au", "allowed_in": "infrared", "gruneisen_parameter": 0.16, "slope_cm-1_per_GPa": 1.2, "kinetic_energy_and_motion": "O 80%, Al 15%"}, {"frequency_cm-1": 351, "symmetry": "Au", "allowed_in": "infrared", "gruneisen_parameter": -0.16, "slope_cm-1_per_GPa": -1.3, "kinetic_energy_and_motion": "O 54%, Si 37%"}, {"frequency_cm-1": 356, "symmetry": "Au", "allowed_in": "infrared", "gruneisen_parameter": 0.41, "slope_cm-1_per_GPa": 3.4, "kinetic_energy_and_motion": "O 84%, Si 16%"}, {"frequency_cm-1": 369, "symmetry": "Ag", "allowed_in": "Raman", "gruneisen_parameter": 0.27, "slope_cm-1_per_GPa": 2.3, "kinetic_energy_and_motion": "Al 42%, O 34%, Si 24%"}, {"frequency_cm-1": 383, "symmetry": "Ag", "allowed_in": "Raman", "gruneisen_parameter": 0.52, "slope_cm-1_per_GPa": 4.6, "kinetic_energy_and_motion": "O 91%"}, {"frequency_cm-1": 397, "symmetry": "Ag", "allowed_in": "Raman", "gruneisen_parameter": 0.14, "slope_cm-1_per_GPa": 1.3, "kinetic_energy_and_motion": "O 45%, Si 38%, Al 17%"}, {"frequency_cm-1": 405, "symmetry": "Ag", "allowed_in": "Raman", "gruneisen_parameter": 0.07, "slope_cm-1_per_GPa": 0.6, "kinetic_energy_and_motion": "O 78%, Si 19%"}, {"frequency_cm-1": 405, "symmetry": "Au", "allowed_in": "infrared", "gruneisen_parameter": 0.12, "slope_cm-1_per_GPa": 1.1, "kinetic_energy_and_motion": "O 86%"}, {"frequency_cm-1": 419, "symmetry": "Au", "allowed_in": "infrared", "gruneisen_parameter": 0.44, "slope_cm-1_per_GPa": 4.3, "kinetic_energy_and_motion": "O 72%, Si 19%"}, {"frequency_cm-1": 432, "symmetry": "Au", "allowed_in": "infrared", "gruneisen_parameter": -0.02, "slope_cm-1_per_GPa": -0.1, "kinetic_energy_and_motion": "O 54%, Si 38%"}, {"frequency_cm-1": 446, "symmetry": "Au", "allowed_in": "infrared", "gruneisen_parameter": 0.18, "slope_cm-1_per_GPa": 1.9, "kinetic_energy_and_motion": "O 50%, Al 42%"}, {"frequency_cm-1": 458, "symmetry": "Ag", "allowed_in": "Raman", "gruneisen_parameter": 0.38, "slope_cm-1_per_GPa": 4.1, "kinetic_energy_and_motion": "O 70%, Si 28%"}, {"frequency_cm-1": 480, "symmetry": "Au", "allowed_in": "infrared", "gruneisen_parameter": 0.15, "slope_cm-1_per_GPa": 1.7, "kinetic_energy_and_motion": "O 67%, Si 20%"}, {"frequency_cm-1": 504, "symmetry": "Ag", "allowed_in": "Raman", "gruneisen_parameter": 0.42, "slope_cm-1_per_GPa": 4.9, "kinetic_energy_and_motion": "O 89%"}, {"frequency_cm-1": 559, "symmetry": "Ag", "allowed_in": "Raman", "gruneisen_parameter": 0.34, "slope_cm-1_per_GPa": 4.5, "kinetic_energy_and_motion": "Al 52%, O 33%; stretches Al–O"}, {"frequency_cm-1": 568, "symmetry": "Au", "allowed_in": "infrared", "gruneisen_parameter": 0.52, "slope_cm-1_per_GPa": 6.9, "kinetic_energy_and_motion": "O 78%, Al 18%; stretches Al–O"}, {"frequency_cm-1": 624, "symmetry": "Ag", "allowed_in": "Raman", "gruneisen_parameter": 0.32, "slope_cm-1_per_GPa": 4.6, "kinetic_energy_and_motion": "Al 80%, O 15%"}, {"frequency_cm-1": 655, "symmetry": "Au", "allowed_in": "infrared", "gruneisen_parameter": 0.46, "slope_cm-1_per_GPa": 7.0, "kinetic_energy_and_motion": "O 90%; stretches Al–O"}, {"frequency_cm-1": 666, "symmetry": "Ag", "allowed_in": "Raman", "gruneisen_parameter": 0.5, "slope_cm-1_per_GPa": 7.8, "kinetic_energy_and_motion": "O 72%, Al 24%; stretches Al–O"}, {"frequency_cm-1": 704, "symmetry": "Ag", "allowed_in": "Raman", "gruneisen_parameter": 0.24, "slope_cm-1_per_GPa": 4.0, "kinetic_energy_and_motion": "Si 42%, O 41%, Al 17%"}, {"frequency_cm-1": 730, "symmetry": "Au", "allowed_in": "infrared", "gruneisen_parameter": 0.2, "slope_cm-1_per_GPa": 3.3, "kinetic_energy_and_motion": "Si 49%, Al 28%, O 23%"}, {"frequency_cm-1": 795, "symmetry": "Au", "allowed_in": "infrared", "gruneisen_parameter": 0.2, "slope_cm-1_per_GPa": 3.7, "kinetic_energy_and_motion": "Si 79%, O 20%; stretches Si–O"}, {"frequency_cm-1": 804, "symmetry": "Ag", "allowed_in": "Raman", "gruneisen_parameter": 0.2, "slope_cm-1_per_GPa": 3.8, "kinetic_energy_and_motion": "Si 73%, O 27%; stretches Si–O"}, {"frequency_cm-1": 836, "symmetry": "Au", "allowed_in": "infrared", "gruneisen_parameter": 0.17, "slope_cm-1_per_GPa": 3.4, "kinetic_energy_and_motion": "Si 81%, O 19%; stretches Si–O"}, {"frequency_cm-1": 840, "symmetry": "Ag", "allowed_in": "Raman", "gruneisen_parameter": 0.21, "slope_cm-1_per_GPa": 4.2, "kinetic_energy_and_motion": "Si 82%, O 18%; stretches Si–O"}, {"frequency_cm-1": 871, "symmetry": "Au", "allowed_in": "infrared", "gruneisen_parameter": 0.32, "slope_cm-1_per_GPa": 6.6, "kinetic_energy_and_motion": "O 75%, Si 24%; stretches Si–O"}, {"frequency_cm-1": 940, "symmetry": "Au", "allowed_in": "infrared", "gruneisen_parameter": 0.16, "slope_cm-1_per_GPa": 3.5, "kinetic_energy_and_motion": "O 72%, Si 23%; stretches Si–O and Al–O"}, {"frequency_cm-1": 969, "symmetry": "Ag", "allowed_in": "Raman", "gruneisen_parameter": 0.31, "slope_cm-1_per_GPa": 7.0, "kinetic_energy_and_motion": "O 84%, Si 16%; stretches Si–O"}, {"frequency_cm-1": 1033, "symmetry": "Au", "allowed_in": "infrared", "gruneisen_parameter": 0.13, "slope_cm-1_per_GPa": 3.1, "kinetic_energy_and_motion": "O 72%, Si 28%; stretches Si–O"}, {"frequency_cm-1": 1035, "symmetry": "Ag", "allowed_in": "Raman", "gruneisen_parameter": 0.16, "slope_cm-1_per_GPa": 3.9, "kinetic_energy_and_motion": "O 72%, Si 28%; stretches Si–O"}, {"frequency_cm-1": 1050, "symmetry": "Au", "allowed_in": "infrared", "gruneisen_parameter": 0.08, "slope_cm-1_per_GPa": 1.9, "kinetic_energy_and_motion": "O 81%, Si 19%; stretches Si–O"}, {"frequency_cm-1": 1051, "symmetry": "Ag", "allowed_in": "Raman", "gruneisen_parameter": 0.12, "slope_cm-1_per_GPa": 2.8, "kinetic_energy_and_motion": "O 80%, Si 20%; stretches Si–O"}, {"frequency_cm-1": 1090, "symmetry": "Ag", "allowed_in": "Raman", "gruneisen_parameter": 0.26, "slope_cm-1_per_GPa": 6.6, "kinetic_energy_and_motion": "O 69%, Si 31%; stretches Si–O"}, {"frequency_cm-1": 1099, "symmetry": "Au", "allowed_in": "infrared", "gruneisen_parameter": 0.46, "slope_cm-1_per_GPa": 11.8, "kinetic_energy_and_motion": "O 80%, Al 20%; stretches Al–O"}, {"frequency_cm-1": 1133, "symmetry": "Au", "allowed_in": "infrared", "gruneisen_parameter": 0.01, "slope_cm-1_per_GPa": 0.3, "kinetic_energy_and_motion": "O 88%; stretches Si–O"}, {"frequency_cm-1": 1136, "symmetry": "Ag", "allowed_in": "Raman", "gruneisen_parameter": 0.01, "slope_cm-1_per_GPa": 0.2, "kinetic_energy_and_motion": "O 87%; stretches Si–O"}], "bulk_modulus_GPa": 43, "percent_change_of_axes_for_1_percent_of_volume": {"a": 0.17, "b": 0.13, "c": 0.66}}, "ground_state": {"method": "r²SCAN+rVV10", "program": "dft", "energy_above_hull_meV_per_atom": 56, "magnetic_order": "none"}, "notes_on_the_results": {"notes": ["A separate calculation of its harmonic spectrum, by frozen waves, found no imaginary mode at its own wavevectors."]}, "run_times": {"this_property": ["r²SCAN+rVV10 relaxation in a fixed cell, 11 runs (17 atoms, 196 k-points): from 13 s (1 step) to 32 s (5 steps) on 16 vCPUs (AMD EPYC), summing to 4.4 min.", "r²SCAN+rVV10 finite-difference Γ-point phonons with their ground state, 3 runs (17 atoms, 60 k-points): 2.4 to 2.6 min each on 16 vCPUs (AMD EPYC), summing to 7.5 min.", "Together these used 3.2 vCPU-hours."]}}